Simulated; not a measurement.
{"formula": "SrCo(SO4)2", "space_group": "R-3", "property": "relaxed structure and formation energy", "method": {"name": "r²SCAN+U (U = 2.3 eV on Co)", "program": "dft", "known_error": "On oxides and halides with a U in our tests, it missed measured formation enthalpies by 0.03 eV per atom and volumes by 1% on average. Its competing phases and elements may have used any of our builds. Put on one zero, their energies agreed within 0.13 meV per atom in nine of ten, but about one magnetic run in fifty ended in another state."}, "notes": ["A learned potential took the relaxation's first steps, and DFT finished it. No distortion of lower symmetry was looked for, except any that an order of spins or orbitals brings, so the crystal may be unstable against one.", "The hull is built from a list of measured and predicted phases of these elements, in the same method. Most of those were relaxed by a learned potential and then loosely by DFT, which in a few left the potential's cell as it was.", "The energies of the metals with a U, and of O₂, F₂ and Cl₂, each have a shift that is fitted to measured formation enthalpies.", "A label such as O1 counts that element's sites, in the structure's order.", "Our list of phases has no other structure of this formula, so none was compared.", "In our tests on oxides, the gap in r²SCAN with a U missed measured ones by 0.5 eV on average, and was about as often too wide as too narrow.", "r²SCAN+U can choose the wrong magnetic order, or give one to a crystal that really has none."], "caution": "Some of these results are doubtful; see the notes after them.", "values": {"formation_energy_eV_per_atom": -2.013, "energy_above_hull_meV_per_atom": 24, "band_gap_eV": 3.87, "gap_is_direct": true, "least_direct_gap_eV": 3.87, "density_g_per_cm3": 3.99, "volume_Å3_per_atom": 11.75, "magnetic_order": "ferromagnetic", "kind_of_order_is_decided_in_this_method": false, "net_moment_μB_per_formula_unit": 3.0, "dimensions_of_bonding": 3, "is_polar": false, "nearest_neighbours_Å": {"S–O": 1.48, "Co–O": 2.1, "Sr–O": 2.79}, "neighbours": {"Sr": "12 O (6 at 2.79 and 6 at 2.85 Å) [SrO₁₂ cuboctahedron]", "Co": "6 O at 2.10 Å [CoO₆ octahedron]", "S": "4 O at 1.48 Å", "O1": "1 S at 1.48 Å and 3 Sr at 2.79 Å", "O2": "1 S at 1.48 Å, 1 Co at 2.10 Å (S–O–Co 129°) and 1 Sr at 2.85 Å"}, "lowest_mixture_of_other_formulas": [{"formula": "CoSO4", "space_group": "Cmcm", "share_of_atoms": 0.5, "formation_energy_eV_per_atom": -1.553, "structure_is_from": "the Materials Project"}, {"formula": "SrSO4", "space_group": "P2_1/c", "share_of_atoms": 0.5, "formation_energy_eV_per_atom": -2.523, "structure_is_by_analogy": true}], "energy_above_that_mixture_meV_per_atom": 24}, "structure": {"cell": {"a": 4.8, "c": 21.202}, "sites": [["Sr", "3a", 0, 0, 0], ["Co", "3b", 0, 0, 0.5], ["S", "6c", 0, 0, 0.247], ["O", "6c", 0, 0, 0.317], ["O", "18f", 0.0037, 0.2957, 0.2258]], "relaxed_in": "r²SCAN+U (U = 2.3 eV on Co)", "before_relaxation": {"source": "a calculated one from the Alexandria database", "space_group": "R-3", "cell": {"a": 4.849, "c": 21.711}, "sites": [["Sr", "3a", 0, 0, 0], ["Co", "3b", 0, 0, 0.5], ["S", "6c", 0, 0, 0.2461], ["O", "6c", 0, 0, 0.315], ["O", "18f", 0.0088, 0.2973, 0.2254]]}}, "notes_on_the_results": {"notes": ["The lowest orders that were compared lie within 1 meV per magnetic atom of each other, so in this method the crystal would order only below about 10 K, if at all, unless other pairs of spins couple more strongly.", "Through its 12 O, Sr shares edges with 6 Sr and 6 S, and corners with 6 Co. Through its 6 O, Co shares corners with 6 Sr and 6 S. Through its 4 O, S shares edges with 3 Sr, and corners with 3 Co.", "The formation energy is relative to fcc Sr (ferromagnetic in r²SCAN, unlike the real metal; the moments lower that metal by about 8 meV per Sr atom), Co's fitted energy, orthorhombic S₈ and O₂'s fitted energy.", "The SrSO₄ in the mixture lies 2 meV per atom below a measured form, which is in space group Pnma (COD 9004483).", "The magnetic order is undecided, since the lowest states are too close to rank with confidence.", "Occupations of the d shells' natural orbitals, out of 1 for each spin, with U = 2.3 eV on Co: Co, majority 1.00 × 3, 0.99 × 2 and minority 1.00 × 2, 0.09 × 2, 0.04.", "The electrons with a U may settle in several states, and this is the lowest that a search found in this cell.", "The band gap is direct, at the zone-boundary point k = (0, 0.5, 1). Both edges of the gap belong to the minority spin. Here k is in the reciprocal axes of the conventional cell."]}, "run_times": {"relaxation_and_ground_state": ["The learned potential PET-OMat, first guess at the structure, which DFT may not use (12 atoms): 8 s on 4 vCPUs (Intel Xeon).", "r²SCAN+U single point, 10 runs (spin-polarised): from 8 s (12 atoms, 49 k-points, light settings) to 16 s (24 atoms, 49 k-points, light settings) on 4 vCPUs (AMD EPYC), summing to 1.9 min.", "r²SCAN+U single point, 5 runs (spin-polarised): from 9 s (12 atoms, 320 k-points) to 18 s (24 atoms, 64 k-points, light settings) on 16 vCPUs (AMD EPYC), summing to 61 s.", "r²SCAN+U search for the lowest filling of the orbitals, 2 runs (12 atoms, 25 k-points, spin-polarised, light settings): 7 to 17 s each on 4 vCPUs (AMD EPYC).", "r²SCAN+U relaxation (12 atoms, 81 k-points, spin-polarised, 6 steps): 11 s on 16 vCPUs (AMD EPYC).", "r²SCAN+U single point (12 atoms, 81 k-points, light settings): 6 s on 4 vCPUs (AMD EPYC).", "r²SCAN+U single point with band energies, 2 runs (12 atoms, 338 k-points, spin-polarised): 13 s (bands at 40 k-points) and 16 s (bands at 70 k-points) on 16 vCPUs (AMD EPYC).", "Together these used 37 vCPU-minutes."]}}